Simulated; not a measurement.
{"series": "Single impacts of F at 5 eV on bare Ru(0001), along the normal", "what_changes": "the aim", "about": "These values are gathered from the members' own records, and the series may have further members that aren't given here. A pair of members is compared in the methods that have both. The methods disagree on it if two put it in opposite orders, each by more than any stated margin, and it's otherwise too close to tell if one is within that margin. Signs are counted likewise. A percentage is null where the mean size is within the margin. Agreement between methods doesn't show that they're right.", "quantities": [{"quantity": "the projectile's greatest depth beneath the host's highest atom, in Å", "methods_and_checks": ["Each value is from one trajectory of a neutral atom into a slab at rest, by Born–Oppenheimer dynamics in VASP in the functional that is named. It hasn't been checked against measurements."], "members": [{"member": "a point 0.1 Å from the highest Ru atom", "note": "Its own record lists a doubt.", "r²SCAN": -1.37}, {"member": "point 1 of an evenly scattered sequence", "note": "Its own record lists a doubt.", "r²SCAN": -1.16}]}, {"quantity": "the greatest kinetic energy of any of the slab's atoms, in eV", "methods_and_checks": ["Each value is from one trajectory of a neutral atom into a slab at rest, by Born–Oppenheimer dynamics in VASP in the functional that is named. It hasn't been checked against measurements."], "members": [{"member": "a point 0.1 Å from the highest Ru atom", "note": "Its own record lists a doubt.", "r²SCAN": 3.82}, {"member": "point 1 of an evenly scattered sequence", "note": "Its own record lists a doubt.", "r²SCAN": 2.52}]}, {"quantity": "the potential energy at the step with the greatest force on the projectile, in eV", "methods_and_checks": ["Single points in VASP on structures from one r²SCAN trajectory for each member, counted from the slab at rest and the projectile far away. All the methods share those structures, and what an impact leaves is partly chance, so their agreement doesn't make a jump between members a trend. No such energy has been checked against a measurement."], "members": [{"member": "a point 0.1 Å from the highest Ru atom", "note": "Its own record lists a doubt.", "r²SCAN": 3.74, "r²SCAN+rVV10": 3.64, "PBEsol": 3.14, "RPBE": 4.33}, {"member": "point 1 of an evenly scattered sequence", "note": "Its own record lists a doubt.", "r²SCAN": 2.6, "r²SCAN+rVV10": 2.49, "PBEsol": 2.03, "RPBE": 3.25}], "agreement": {"margin": 0.2, "all methods": {"on_each_member's_sign": {"agree": 2, "disagree": 0}, "on_each_pair's_order": {"agree": 1, "disagree": 0}}, "r²SCAN+rVV10 against r²SCAN": {"on_each_member's_sign": {"agree": 2, "disagree": 0}, "on_each_pair's_order": {"agree": 1, "disagree": 0}, "mean_difference": -0.105, "mean_absolute_difference_as_percent_of_the_mean_size": 3.3, "mean_absolute_difference_in_changes_between_members_as_percent_of_their_mean_size": 0.9}, "PBEsol against r²SCAN": {"on_each_member's_sign": {"agree": 2, "disagree": 0}, "on_each_pair's_order": {"agree": 1, "disagree": 0}, "mean_difference": -0.585, "mean_absolute_difference_as_percent_of_the_mean_size": 18.5, "mean_absolute_difference_in_changes_between_members_as_percent_of_their_mean_size": 2.6}, "RPBE against r²SCAN": {"on_each_member's_sign": {"agree": 2, "disagree": 0}, "on_each_pair's_order": {"agree": 1, "disagree": 0}, "mean_difference": 0.62, "mean_absolute_difference_as_percent_of_the_mean_size": 19.6, "mean_absolute_difference_in_changes_between_members_as_percent_of_their_mean_size": 5.3}}}]}